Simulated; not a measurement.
{"formula": "CaSc5Al3", "space_group": "P6_3/mcm", "property": "a calculation that gave no result", "of": {"calculation": "magnetocrystalline anisotropy", "settings": {"functional": "r2SCAN", "self-consistent": false}}, "method": {"name": "magnetocrystalline anisotropy, for the crystal as relaxed in r²SCAN", "program": "dft"}, "caution": "The crystal's structure or ground state is in some doubt; see the notes after the results.", "structure": {"cell": {"a": 8.589, "c": 6.285}, "sites": [["Ca", "2b", 0, 0, 0], ["Sc", "4d", "1/3", "2/3", 0], ["Sc", "6g", 0.3337, 0, 0.25], ["Al", "6g", 0.6588, 0, 0.25]], "relaxed_in": "r²SCAN", "starting_structure": "a calculated one from the Alexandria database"}, "ground_state": {"method": "r²SCAN", "program": "dft", "energy_above_hull_meV_per_atom": 59, "magnetic_order": "ferromagnetic", "kind_of_order_is_decided_in_this_method": false}, "notes_on_the_results": {"notes": ["The anisotropy is not settled, since the spins' response to spin–orbit coupling could not be solved.", "The remaining notes are on the crystal's structure and ground state.", "The magnetic order is undecided, since the lowest states are too close to rank with confidence. DFT often gives a metal weak moments that the real one lacks, so this one's may not be real."]}, "run_times": {"this_calculation": ["r²SCAN single point with force-theorem magnetic anisotropy, stopped by an error (18 atoms, 150 k-points, spin-polarised): 46 s on 16 vCPUs (AMD EPYC)."]}}